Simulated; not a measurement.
{"series": "Si on the Hf site of amorphous HfO₂ in a stack of amorphous HfO₂ on amorphous InGaZnO₄, by its depth at interface 2, amorphous InGaZnO₄ over amorphous HfO₂", "what_changes": "its depth, and with it the local bonds and strain, and the potential of any built-in field, which in a glass is an accident of this small cell", "about": "These values are gathered from the members' own records, and the series may have further members that aren't given here. A pair of members is compared in the methods that have both. The methods disagree on it if two put it in opposite orders, each by more than any stated margin, and it's otherwise too close to tell if one is within that margin. Signs are counted likewise. A percentage is null where the mean size is within the margin. Agreement between methods doesn't show that they're right.", "quantities": [{"quantity": "the formation energy of charge 0, in eV, with atoms exchanged with their elements", "methods_and_checks": ["Plane-wave PAW DFT, with waves that fade out about a cutoff of 510 eV and end at 561, the one k-point (¼, ¼, ¼) and 0.01 eV of Gaussian smearing. The meta-GGA r²SCAN and the screened hybrid HSE06 each relaxed all the atoms, at a fixed lattice. Each cell is a periodic stack of 200 to 350 atoms or so, and a charge's images are corrected for in a model of layered dielectrics. Each charge has the lowest form that a search found near that site with the charge kept at the defect. Where a level lies outside the stack's gap, one of its charges is only metastable, and may lie several eV over a form that gives its carrier to the bands. A layer's band edges are calculated apart, in the same functional on a k-mesh, and lined up by the potential at its inner atoms. They are the bulk material's, and lack a thin layer's confinement, though a monolayer's are those of the lone sheet. A crystal's have r²SCAN's shift from spin–orbit coupling, which nothing else has, and a glass's lie in the tails of its bands. Against 10 measured levels of dangling bonds at Si and SiC under SiO₂, HSE06 was 0.58 eV off on average (28% of the gap). That failed our check, as it did no better between like cases than predicting no change. On Si its +1/0 levels were on average 0.31 eV too low (28%), and its 0/−1 levels 0.13 eV too high (12%). On SiC those of a C adatom over a second-layer C, which may not be the measured centre, were 2.01 eV too high (62%). Against 46 measured levels of main-group defects in bulk crystals, placed in the middle of such stacks' channels, HSE06 gave a value for 43, and was 0.13 eV off on average (7% of the gap). That missed our marks, but beat predicting no change between like cases. Against 24 measured levels of transition metals placed likewise, HSE06 was 0.18 eV off on average (13% of the gap). That passed our check. Against 9 measured levels in insulators, which are less surely assigned, HSE06 gave a value for 7, and was 0.54 eV off on average (8% of the insulator's calculated gap), mostly too low. That missed our marks, but beat predicting no change between like cases. Against 36 measured valence offsets at insulators, HSE06 was 0.73 eV off on average (36% of their size), mostly too low. That missed our marks, but beat predicting no change between like cases. HSE06's isotropic hyperfine couplings were a median of 22% from 9 measured ones. That missed our marks, but beat predicting no change between like cases."], "members": [{"member": "5.8 Å into the amorphous HfO₂ from interface 2, amorphous InGaZnO₄ over amorphous HfO₂ (at Hf153, which was bonded to seven O)", "note": "In HSE06 these atoms have left their sites in the clean stack, by up to 1.9 Å: in charge 0, Si261. The energies and levels of such a charge include that rearrangement.", "HSE06": 2.95, "HISS": 3.07, "r²SCAN": 3.23}, {"member": "2.5 Å into the amorphous HfO₂ from interface 2, amorphous InGaZnO₄ over amorphous HfO₂ (at Hf151, which was bonded to six O)", "note": "In HSE06 these atoms have left their sites in the clean stack, by up to 1.7 Å: in charge +2, +1 and 0, O61. The energies and levels of such a charge include that rearrangement. In HSE06's charge +2 the stack's own anions have bonded to each other (O61–O192), which takes two holes. A level that makes such a bond may be the stack's own, and the search reaches it beside only some defects.", "HSE06": 2.25, "HISS": 2.26, "r²SCAN": 2.49}, {"member": "1.9 Å into the amorphous HfO₂ from interface 2, amorphous InGaZnO₄ over amorphous HfO₂ (at Hf149, which was bonded to six O)", "note": "In HSE06's charge +2 the stack's own anions have bonded to each other (O238–O256), which takes two holes. A level that makes such a bond may be the stack's own, and the search reaches it beside only some defects. In HSE06's charge +1 and 0 the atoms that have moved or rebonded reach nearly or right across the cell, so that form may need its own periodic images. A cell of twice the area gave no check of it.", "HSE06": 2.38, "HISS": 2.38, "r²SCAN": 2.7}, {"member": "0.4 Å into the amorphous HfO₂ from interface 2, amorphous InGaZnO₄ over amorphous HfO₂ (at Hf155, which was bonded to eight O)", "note": "In HSE06's charge +2 the stack's own anions have bonded to each other (O238–O256), which takes two holes. A level that makes such a bond may be the stack's own, and the search reaches it beside only some defects.", "HSE06": 3.54, "HISS": 3.66, "r²SCAN": 3.83}], "agreement": {"margin": 0.05, "all methods": {"on_each_member's_sign": {"agree": 4, "disagree": 0}, "on_each_pair's_order": {"agree": 6, "disagree": 0}}, "HISS against HSE06": {"on_each_member's_sign": {"agree": 4, "disagree": 0}, "on_each_pair's_order": {"agree": 6, "disagree": 0}, "mean_difference": 0.0625, "mean_absolute_difference_as_percent_of_the_mean_size": 2.2, "mean_absolute_difference_in_changes_between_members_as_percent_of_their_mean_size": 10.6}, "r²SCAN against HSE06": {"on_each_member's_sign": {"agree": 4, "disagree": 0}, "on_each_pair's_order": {"agree": 6, "disagree": 0}, "mean_difference": 0.283, "mean_absolute_difference_as_percent_of_the_mean_size": 10.2, "mean_absolute_difference_in_changes_between_members_as_percent_of_their_mean_size": 5.6}}}, {"quantity": "the level +2/+1, in eV over the valence edge of amorphous InGaZnO₄", "methods_and_checks": ["Plane-wave PAW DFT, with waves that fade out about a cutoff of 510 eV and end at 561, the one k-point (¼, ¼, ¼) and 0.01 eV of Gaussian smearing. The meta-GGA r²SCAN and the screened hybrid HSE06 each relaxed all the atoms, at a fixed lattice. Each cell is a periodic stack of 200 to 350 atoms or so, and a charge's images are corrected for in a model of layered dielectrics. Each charge has the lowest form that a search found near that site with the charge kept at the defect. Where a level lies outside the stack's gap, one of its charges is only metastable, and may lie several eV over a form that gives its carrier to the bands. A layer's band edges are calculated apart, in the same functional on a k-mesh, and lined up by the potential at its inner atoms. They are the bulk material's, and lack a thin layer's confinement, though a monolayer's are those of the lone sheet. A crystal's have r²SCAN's shift from spin–orbit coupling, which nothing else has, and a glass's lie in the tails of its bands. Against 10 measured levels of dangling bonds at Si and SiC under SiO₂, HSE06 was 0.58 eV off on average (28% of the gap). That failed our check, as it did no better between like cases than predicting no change. On Si its +1/0 levels were on average 0.31 eV too low (28%), and its 0/−1 levels 0.13 eV too high (12%). On SiC those of a C adatom over a second-layer C, which may not be the measured centre, were 2.01 eV too high (62%). Against 46 measured levels of main-group defects in bulk crystals, placed in the middle of such stacks' channels, HSE06 gave a value for 43, and was 0.13 eV off on average (7% of the gap). That missed our marks, but beat predicting no change between like cases. Against 24 measured levels of transition metals placed likewise, HSE06 was 0.18 eV off on average (13% of the gap). That passed our check. Against 9 measured levels in insulators, which are less surely assigned, HSE06 gave a value for 7, and was 0.54 eV off on average (8% of the insulator's calculated gap), mostly too low. That missed our marks, but beat predicting no change between like cases. Against 36 measured valence offsets at insulators, HSE06 was 0.73 eV off on average (36% of their size), mostly too low. That missed our marks, but beat predicting no change between like cases. HSE06's isotropic hyperfine couplings were a median of 22% from 9 measured ones. That missed our marks, but beat predicting no change between like cases."], "members": [{"member": "2.5 Å into the amorphous HfO₂ from interface 2, amorphous InGaZnO₄ over amorphous HfO₂ (at Hf151, which was bonded to six O)", "note": "In HSE06 these two charges are never the lowest together. In HSE06 these atoms have left their sites in the clean stack, by up to 1.7 Å: in charge +2, +1 and 0, O61. The energies and levels of such a charge include that rearrangement. In HSE06's charge +2 the stack's own anions have bonded to each other (O61–O192), which takes two holes. A level that makes such a bond may be the stack's own, and the search reaches it beside only some defects.", "HSE06": 2.01, "HISS": 2.58, "TASK": 0.83, "r²SCAN": 0.83}, {"member": "1.9 Å into the amorphous HfO₂ from interface 2, amorphous InGaZnO₄ over amorphous HfO₂ (at Hf149, which was bonded to six O)", "note": "In HSE06 these two charges are never the lowest together. In HSE06's charge +2 the stack's own anions have bonded to each other (O238–O256), which takes two holes. A level that makes such a bond may be the stack's own, and the search reaches it beside only some defects. In HSE06's charge +1 and 0 the atoms that have moved or rebonded reach nearly or right across the cell, so that form may need its own periodic images. A cell of twice the area gave no check of it.", "HSE06": 1.3, "HISS": 1.67, "TASK": 0.2, "r²SCAN": 0.06}, {"member": "0.4 Å into the amorphous HfO₂ from interface 2, amorphous InGaZnO₄ over amorphous HfO₂ (at Hf155, which was bonded to eight O)", "note": "In HSE06 these two charges are never the lowest together. In HSE06's charge +2 the stack's own anions have bonded to each other (O238–O256), which takes two holes. A level that makes such a bond may be the stack's own, and the search reaches it beside only some defects.", "HSE06": 1.79, "HISS": 2.3, "TASK": 0.64, "r²SCAN": 0.67}], "agreement": {"margin": 0.05, "HISS against HSE06": {"on_each_member's_sign": {"agree": 3, "disagree": 0}, "on_each_pair's_order": {"agree": 3, "disagree": 0}, "mean_difference": 0.483, "mean_absolute_difference_as_percent_of_the_mean_size": 28.4, "mean_absolute_difference_in_changes_between_members_as_percent_of_their_mean_size": 28.2}, "TASK against HSE06": {"on_each_member's_sign": {"agree": 3, "disagree": 0}, "on_each_pair's_order": {"agree": 3, "disagree": 0}, "mean_difference": -1.14, "mean_absolute_difference_as_percent_of_the_mean_size": 67.3, "mean_absolute_difference_in_changes_between_members_as_percent_of_their_mean_size": 11.3}, "r²SCAN against HSE06": {"on_each_member's_sign": {"agree": 3, "disagree": 0}, "on_each_pair's_order": {"agree": 3, "disagree": 0}, "mean_difference": -1.18, "mean_absolute_difference_as_percent_of_the_mean_size": 69.4, "mean_absolute_difference_in_changes_between_members_as_percent_of_their_mean_size": 16.9}}}, {"quantity": "the level +2/0, in eV over the valence edge of amorphous InGaZnO₄", "methods_and_checks": ["Plane-wave PAW DFT, with waves that fade out about a cutoff of 510 eV and end at 561, the one k-point (¼, ¼, ¼) and 0.01 eV of Gaussian smearing. The meta-GGA r²SCAN and the screened hybrid HSE06 each relaxed all the atoms, at a fixed lattice. Each cell is a periodic stack of 200 to 350 atoms or so, and a charge's images are corrected for in a model of layered dielectrics. Each charge has the lowest form that a search found near that site with the charge kept at the defect. Where a level lies outside the stack's gap, one of its charges is only metastable, and may lie several eV over a form that gives its carrier to the bands. A layer's band edges are calculated apart, in the same functional on a k-mesh, and lined up by the potential at its inner atoms. They are the bulk material's, and lack a thin layer's confinement, though a monolayer's are those of the lone sheet. A crystal's have r²SCAN's shift from spin–orbit coupling, which nothing else has, and a glass's lie in the tails of its bands. Against 10 measured levels of dangling bonds at Si and SiC under SiO₂, HSE06 was 0.58 eV off on average (28% of the gap). That failed our check, as it did no better between like cases than predicting no change. On Si its +1/0 levels were on average 0.31 eV too low (28%), and its 0/−1 levels 0.13 eV too high (12%). On SiC those of a C adatom over a second-layer C, which may not be the measured centre, were 2.01 eV too high (62%). Against 46 measured levels of main-group defects in bulk crystals, placed in the middle of such stacks' channels, HSE06 gave a value for 43, and was 0.13 eV off on average (7% of the gap). That missed our marks, but beat predicting no change between like cases. Against 24 measured levels of transition metals placed likewise, HSE06 was 0.18 eV off on average (13% of the gap). That passed our check. Against 9 measured levels in insulators, which are less surely assigned, HSE06 gave a value for 7, and was 0.54 eV off on average (8% of the insulator's calculated gap), mostly too low. That missed our marks, but beat predicting no change between like cases. Against 36 measured valence offsets at insulators, HSE06 was 0.73 eV off on average (36% of their size), mostly too low. That missed our marks, but beat predicting no change between like cases. HSE06's isotropic hyperfine couplings were a median of 22% from 9 measured ones. That missed our marks, but beat predicting no change between like cases."], "members": [{"member": "2.5 Å into the amorphous HfO₂ from interface 2, amorphous InGaZnO₄ over amorphous HfO₂ (at Hf151, which was bonded to six O)", "note": "In HSE06 these atoms have left their sites in the clean stack, by up to 1.7 Å: in charge +2, +1 and 0, O61. The energies and levels of such a charge include that rearrangement. In HSE06's charge +2 the stack's own anions have bonded to each other (O61–O192), which takes two holes. A level that makes such a bond may be the stack's own, and the search reaches it beside only some defects.", "HSE06": 1.45, "HISS": 1.93, "TASK": 0.41, "r²SCAN": 0.48}, {"member": "1.9 Å into the amorphous HfO₂ from interface 2, amorphous InGaZnO₄ over amorphous HfO₂ (at Hf149, which was bonded to six O)", "note": "In HSE06's charge +2 the stack's own anions have bonded to each other (O238–O256), which takes two holes. A level that makes such a bond may be the stack's own, and the search reaches it beside only some defects. In HSE06's charge +1 and 0 the atoms that have moved or rebonded reach nearly or right across the cell, so that form may need its own periodic images. A cell of twice the area gave no check of it.", "HSE06": 1.17, "HISS": 1.54, "TASK": 0.28, "r²SCAN": 0.29}, {"member": "0.4 Å into the amorphous HfO₂ from interface 2, amorphous InGaZnO₄ over amorphous HfO₂ (at Hf155, which was bonded to eight O)", "note": "In HSE06's charge +2 the stack's own anions have bonded to each other (O238–O256), which takes two holes. A level that makes such a bond may be the stack's own, and the search reaches it beside only some defects.", "HSE06": 1.63, "HISS": 2.11, "TASK": 0.62, "r²SCAN": 0.7}], "agreement": {"margin": 0.05, "HISS against HSE06": {"on_each_member's_sign": {"agree": 3, "disagree": 0}, "on_each_pair's_order": {"agree": 3, "disagree": 0}, "mean_difference": 0.443, "mean_absolute_difference_as_percent_of_the_mean_size": 31.3, "mean_absolute_difference_in_changes_between_members_as_percent_of_their_mean_size": 23.9}, "TASK against HSE06": {"on_each_member's_sign": {"agree": 3, "disagree": 0}, "on_each_pair's_order": {"agree": 3, "disagree": 0}, "mean_difference": -0.98, "mean_absolute_difference_as_percent_of_the_mean_size": 69.2, "mean_absolute_difference_in_changes_between_members_as_percent_of_their_mean_size": 32.6}, "r²SCAN against HSE06": {"on_each_member's_sign": {"agree": 3, "disagree": 0}, "on_each_pair's_order": {"agree": 3, "disagree": 0}, "mean_difference": -0.927, "mean_absolute_difference_as_percent_of_the_mean_size": 65.4, "mean_absolute_difference_in_changes_between_members_as_percent_of_their_mean_size": 19.6}}}, {"quantity": "the level +1/0, in eV over the valence edge of amorphous InGaZnO₄", "methods_and_checks": ["Plane-wave PAW DFT, with waves that fade out about a cutoff of 510 eV and end at 561, the one k-point (¼, ¼, ¼) and 0.01 eV of Gaussian smearing. The meta-GGA r²SCAN and the screened hybrid HSE06 each relaxed all the atoms, at a fixed lattice. Each cell is a periodic stack of 200 to 350 atoms or so, and a charge's images are corrected for in a model of layered dielectrics. Each charge has the lowest form that a search found near that site with the charge kept at the defect. Where a level lies outside the stack's gap, one of its charges is only metastable, and may lie several eV over a form that gives its carrier to the bands. A layer's band edges are calculated apart, in the same functional on a k-mesh, and lined up by the potential at its inner atoms. They are the bulk material's, and lack a thin layer's confinement, though a monolayer's are those of the lone sheet. A crystal's have r²SCAN's shift from spin–orbit coupling, which nothing else has, and a glass's lie in the tails of its bands. Against 10 measured levels of dangling bonds at Si and SiC under SiO₂, HSE06 was 0.58 eV off on average (28% of the gap). That failed our check, as it did no better between like cases than predicting no change. On Si its +1/0 levels were on average 0.31 eV too low (28%), and its 0/−1 levels 0.13 eV too high (12%). On SiC those of a C adatom over a second-layer C, which may not be the measured centre, were 2.01 eV too high (62%). Against 46 measured levels of main-group defects in bulk crystals, placed in the middle of such stacks' channels, HSE06 gave a value for 43, and was 0.13 eV off on average (7% of the gap). That missed our marks, but beat predicting no change between like cases. Against 24 measured levels of transition metals placed likewise, HSE06 was 0.18 eV off on average (13% of the gap). That passed our check. Against 9 measured levels in insulators, which are less surely assigned, HSE06 gave a value for 7, and was 0.54 eV off on average (8% of the insulator's calculated gap), mostly too low. That missed our marks, but beat predicting no change between like cases. Against 36 measured valence offsets at insulators, HSE06 was 0.73 eV off on average (36% of their size), mostly too low. That missed our marks, but beat predicting no change between like cases. HSE06's isotropic hyperfine couplings were a median of 22% from 9 measured ones. That missed our marks, but beat predicting no change between like cases."], "members": [{"member": "2.5 Å into the amorphous HfO₂ from interface 2, amorphous InGaZnO₄ over amorphous HfO₂ (at Hf151, which was bonded to six O)", "note": "In HSE06 these two charges are never the lowest together. In HSE06 these atoms have left their sites in the clean stack, by up to 1.7 Å: in charge +2, +1 and 0, O61. The energies and levels of such a charge include that rearrangement. In HSE06's charge +2 the stack's own anions have bonded to each other (O61–O192), which takes two holes. A level that makes such a bond may be the stack's own, and the search reaches it beside only some defects.", "HSE06": 0.89, "HISS": 1.28, "TASK": -0.02, "r²SCAN": 0.13}, {"member": "1.9 Å into the amorphous HfO₂ from interface 2, amorphous InGaZnO₄ over amorphous HfO₂ (at Hf149, which was bonded to six O)", "note": "In HSE06 these two charges are never the lowest together. In HSE06's charge +2 the stack's own anions have bonded to each other (O238–O256), which takes two holes. A level that makes such a bond may be the stack's own, and the search reaches it beside only some defects. In HSE06's charge +1 and 0 the atoms that have moved or rebonded reach nearly or right across the cell, so that form may need its own periodic images. A cell of twice the area gave no check of it.", "HSE06": 1.04, "HISS": 1.41, "TASK": 0.35, "r²SCAN": 0.51}, {"member": "0.4 Å into the amorphous HfO₂ from interface 2, amorphous InGaZnO₄ over amorphous HfO₂ (at Hf155, which was bonded to eight O)", "note": "In HSE06 these two charges are never the lowest together. In HSE06's charge +2 the stack's own anions have bonded to each other (O238–O256), which takes two holes. A level that makes such a bond may be the stack's own, and the search reaches it beside only some defects.", "HSE06": 1.48, "HISS": 1.92, "TASK": 0.6, "r²SCAN": 0.72}], "agreement": {"margin": 0.05, "HISS against HSE06": {"on_each_member's_sign": {"agree": 3, "disagree": 0}, "on_each_pair's_order": {"agree": 3, "disagree": 0}, "mean_difference": 0.4, "mean_absolute_difference_as_percent_of_the_mean_size": 35.2, "mean_absolute_difference_in_changes_between_members_as_percent_of_their_mean_size": 11.9}, "TASK against HSE06": {"on_each_member's_sign": {"agree": 2, "disagree": 0, "too_close_to_tell": 1}, "on_each_pair's_order": {"agree": 3, "disagree": 0}, "mean_difference": -0.827, "mean_absolute_difference_as_percent_of_the_mean_size": 72.7, "mean_absolute_difference_in_changes_between_members_as_percent_of_their_mean_size": 37.3}, "r²SCAN against HSE06": {"on_each_member's_sign": {"agree": 3, "disagree": 0}, "on_each_pair's_order": {"agree": 3, "disagree": 0}, "mean_difference": -0.683, "mean_absolute_difference_as_percent_of_the_mean_size": 60.1, "mean_absolute_difference_in_changes_between_members_as_percent_of_their_mean_size": 39.0}}}, {"quantity": "the formation energy of charge +2, in eV, with atoms exchanged with their elements and the Fermi level at the valence edge of amorphous InGaZnO₄", "methods_and_checks": ["Plane-wave PAW DFT, with waves that fade out about a cutoff of 510 eV and end at 561, the one k-point (¼, ¼, ¼) and 0.01 eV of Gaussian smearing. The meta-GGA r²SCAN and the screened hybrid HSE06 each relaxed all the atoms, at a fixed lattice. Each cell is a periodic stack of 200 to 350 atoms or so, and a charge's images are corrected for in a model of layered dielectrics. Each charge has the lowest form that a search found near that site with the charge kept at the defect. Where a level lies outside the stack's gap, one of its charges is only metastable, and may lie several eV over a form that gives its carrier to the bands. A layer's band edges are calculated apart, in the same functional on a k-mesh, and lined up by the potential at its inner atoms. They are the bulk material's, and lack a thin layer's confinement, though a monolayer's are those of the lone sheet. A crystal's have r²SCAN's shift from spin–orbit coupling, which nothing else has, and a glass's lie in the tails of its bands. Against 10 measured levels of dangling bonds at Si and SiC under SiO₂, HSE06 was 0.58 eV off on average (28% of the gap). That failed our check, as it did no better between like cases than predicting no change. On Si its +1/0 levels were on average 0.31 eV too low (28%), and its 0/−1 levels 0.13 eV too high (12%). On SiC those of a C adatom over a second-layer C, which may not be the measured centre, were 2.01 eV too high (62%). Against 46 measured levels of main-group defects in bulk crystals, placed in the middle of such stacks' channels, HSE06 gave a value for 43, and was 0.13 eV off on average (7% of the gap). That missed our marks, but beat predicting no change between like cases. Against 24 measured levels of transition metals placed likewise, HSE06 was 0.18 eV off on average (13% of the gap). That passed our check. Against 9 measured levels in insulators, which are less surely assigned, HSE06 gave a value for 7, and was 0.54 eV off on average (8% of the insulator's calculated gap), mostly too low. That missed our marks, but beat predicting no change between like cases. Against 36 measured valence offsets at insulators, HSE06 was 0.73 eV off on average (36% of their size), mostly too low. That missed our marks, but beat predicting no change between like cases. HSE06's isotropic hyperfine couplings were a median of 22% from 9 measured ones. That missed our marks, but beat predicting no change between like cases."], "members": [{"member": "2.5 Å into the amorphous HfO₂ from interface 2, amorphous InGaZnO₄ over amorphous HfO₂ (at Hf151, which was bonded to six O)", "note": "In HSE06 these atoms have left their sites in the clean stack, by up to 1.7 Å: in charge +2, +1 and 0, O61. The energies and levels of such a charge include that rearrangement. In HSE06's charge +2 the stack's own anions have bonded to each other (O61–O192), which takes two holes. A level that makes such a bond may be the stack's own, and the search reaches it beside only some defects.", "r²SCAN": 1.52}, {"member": "1.9 Å into the amorphous HfO₂ from interface 2, amorphous InGaZnO₄ over amorphous HfO₂ (at Hf149, which was bonded to six O)", "note": "In HSE06's charge +2 the stack's own anions have bonded to each other (O238–O256), which takes two holes. A level that makes such a bond may be the stack's own, and the search reaches it beside only some defects. In HSE06's charge +1 and 0 the atoms that have moved or rebonded reach nearly or right across the cell, so that form may need its own periodic images. A cell of twice the area gave no check of it.", "HSE06": 0.05, "HISS": -0.7, "r²SCAN": 2.13}, {"member": "0.4 Å into the amorphous HfO₂ from interface 2, amorphous InGaZnO₄ over amorphous HfO₂ (at Hf155, which was bonded to eight O)", "note": "In HSE06's charge +2 the stack's own anions have bonded to each other (O238–O256), which takes two holes. A level that makes such a bond may be the stack's own, and the search reaches it beside only some defects.", "HSE06": 0.28, "HISS": -0.56, "r²SCAN": 2.44}]}, {"quantity": "the formation energy of charge +1, in eV, with atoms exchanged with their elements and the Fermi level at the valence edge of amorphous InGaZnO₄", "methods_and_checks": ["Plane-wave PAW DFT, with waves that fade out about a cutoff of 510 eV and end at 561, the one k-point (¼, ¼, ¼) and 0.01 eV of Gaussian smearing. The meta-GGA r²SCAN and the screened hybrid HSE06 each relaxed all the atoms, at a fixed lattice. Each cell is a periodic stack of 200 to 350 atoms or so, and a charge's images are corrected for in a model of layered dielectrics. Each charge has the lowest form that a search found near that site with the charge kept at the defect. Where a level lies outside the stack's gap, one of its charges is only metastable, and may lie several eV over a form that gives its carrier to the bands. A layer's band edges are calculated apart, in the same functional on a k-mesh, and lined up by the potential at its inner atoms. They are the bulk material's, and lack a thin layer's confinement, though a monolayer's are those of the lone sheet. A crystal's have r²SCAN's shift from spin–orbit coupling, which nothing else has, and a glass's lie in the tails of its bands. Against 10 measured levels of dangling bonds at Si and SiC under SiO₂, HSE06 was 0.58 eV off on average (28% of the gap). That failed our check, as it did no better between like cases than predicting no change. On Si its +1/0 levels were on average 0.31 eV too low (28%), and its 0/−1 levels 0.13 eV too high (12%). On SiC those of a C adatom over a second-layer C, which may not be the measured centre, were 2.01 eV too high (62%). Against 46 measured levels of main-group defects in bulk crystals, placed in the middle of such stacks' channels, HSE06 gave a value for 43, and was 0.13 eV off on average (7% of the gap). That missed our marks, but beat predicting no change between like cases. Against 24 measured levels of transition metals placed likewise, HSE06 was 0.18 eV off on average (13% of the gap). That passed our check. Against 9 measured levels in insulators, which are less surely assigned, HSE06 gave a value for 7, and was 0.54 eV off on average (8% of the insulator's calculated gap), mostly too low. That missed our marks, but beat predicting no change between like cases. Against 36 measured valence offsets at insulators, HSE06 was 0.73 eV off on average (36% of their size), mostly too low. That missed our marks, but beat predicting no change between like cases. HSE06's isotropic hyperfine couplings were a median of 22% from 9 measured ones. That missed our marks, but beat predicting no change between like cases."], "members": [{"member": "2.5 Å into the amorphous HfO₂ from interface 2, amorphous InGaZnO₄ over amorphous HfO₂ (at Hf151, which was bonded to six O)", "note": "In HSE06 these atoms have left their sites in the clean stack, by up to 1.7 Å: in charge +2, +1 and 0, O61. The energies and levels of such a charge include that rearrangement. In HSE06's charge +2 the stack's own anions have bonded to each other (O61–O192), which takes two holes. A level that makes such a bond may be the stack's own, and the search reaches it beside only some defects.", "HSE06": 1.36, "HISS": 0.99, "r²SCAN": 2.35}, {"member": "1.9 Å into the amorphous HfO₂ from interface 2, amorphous InGaZnO₄ over amorphous HfO₂ (at Hf149, which was bonded to six O)", "note": "In HSE06's charge +2 the stack's own anions have bonded to each other (O238–O256), which takes two holes. A level that makes such a bond may be the stack's own, and the search reaches it beside only some defects. In HSE06's charge +1 and 0 the atoms that have moved or rebonded reach nearly or right across the cell, so that form may need its own periodic images. A cell of twice the area gave no check of it.", "HSE06": 1.35, "HISS": 0.97, "r²SCAN": 2.19}, {"member": "0.4 Å into the amorphous HfO₂ from interface 2, amorphous InGaZnO₄ over amorphous HfO₂ (at Hf155, which was bonded to eight O)", "note": "In HSE06's charge +2 the stack's own anions have bonded to each other (O238–O256), which takes two holes. A level that makes such a bond may be the stack's own, and the search reaches it beside only some defects.", "HSE06": 2.06, "HISS": 1.74, "r²SCAN": 3.1}], "agreement": {"margin": 0.05, "all methods": {"on_each_member's_sign": {"agree": 3, "disagree": 0}, "on_each_pair's_order": {"agree": 2, "disagree": 0, "too_close_to_tell": 1}}, "HISS against HSE06": {"on_each_member's_sign": {"agree": 3, "disagree": 0}, "on_each_pair's_order": {"agree": 2, "disagree": 0, "too_close_to_tell": 1}, "mean_difference": -0.357, "mean_absolute_difference_as_percent_of_the_mean_size": 22.4, "mean_absolute_difference_in_changes_between_members_as_percent_of_their_mean_size": 8.5}, "r²SCAN against HSE06": {"on_each_member's_sign": {"agree": 3, "disagree": 0}, "on_each_pair's_order": {"agree": 2, "disagree": 0, "too_close_to_tell": 1}, "mean_difference": 0.957, "mean_absolute_difference_as_percent_of_the_mean_size": 60.2, "mean_absolute_difference_in_changes_between_members_as_percent_of_their_mean_size": 28.2}}}]}